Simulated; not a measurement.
{"formula": "MgRhIrGe", "space_group": "F-43m", "property": "relaxed structure and formation energy", "method": {"name": "r²SCAN", "program": "our DFT code", "known_error": "On alloys and other crystals with few anions or none in our tests, it missed measured formation enthalpies by 0.05 eV per atom and volumes by 1.5% on average. Its competing phases and elements may have used any of our builds. Put on one zero, their energies agreed within 0.13 meV per atom in nine of ten, but about one magnetic run in fifty ended in another state."}, "notes": ["A learned potential took the relaxation's first steps, and DFT finished it. No distortion of lower symmetry was looked for, except any that an order of spins or orbitals brings, so the crystal may be unstable against one.", "The values with spin–orbit coupling rest on a further run, with no atom moved. All the others leave it out. In our tests on six compounds, our DFT code and VASP differed by 0.01 eV per atom on average in the coupling's effect on the formation energy.", "The hull is built from a list of measured and predicted phases of these elements, in the same method. Most of those were relaxed by a learned potential and then loosely by DFT, which in a few left the potential's cell as it was.", "In our tests the cohesive energies of 22 transition metals missed by 0.4 eV per atom on average, and a compound carries its elements' errors in proportion.", "The states at the Fermi level are averaged over about 0.1 eV.", "The formation energy is relative to hcp Mg, fcc Rh, fcc Ir and diamond Ge.", "Our list of phases has no other structure of this formula, so none was compared."], "structure": {"cell": {"a": 6.069}, "sites": [["Mg", "4a", 0, 0, 0], ["Rh", "4c", 0.25, 0.25, 0.25], ["Ir", "4d", 0.75, 0.75, 0.75], ["Ge", "4b", 0.5, 0.5, 0.5]], "relaxed_in": "r²SCAN", "before_relaxation": {"source": "a calculated one from the Alexandria database", "space_group": "F-43m", "cell": {"a": 6.132}, "sites": [["Mg", "4a", 0, 0, 0], ["Rh", "4c", 0.25, 0.25, 0.25], ["Ir", "4d", 0.75, 0.75, 0.75], ["Ge", "4b", 0.5, 0.5, 0.5]]}}, "values": {"formation_energy_eV_per_atom": -0.498, "energy_above_hull_meV_per_atom": 37, "cohesive_energy_eV_per_atom": 5.04, "band_gap_eV": 0.0, "states_at_fermi_level_per_eV_per_atom": 0.38, "unenhanced_sommerfeld_coefficient_mJ_per_K2_per_mol_of_atoms": 0.89, "density_g_per_cm3": 11.65, "volume_Å3_per_atom": 13.97, "magnetic_order": "none", "formation_energy_with_spin_orbit_eV_per_atom": -0.482, "band_gap_with_spin_orbit_eV": 0.0, "states_at_fermi_level_with_spin_orbit_per_eV_per_atom": 0.37, "dimensions_of_bonding": 3, "is_polar": false, "nearest_neighbours_Å": {"Mg–Ir": 2.63, "Mg–Rh": 2.63, "Rh–Ge": 2.63}, "neighbours": {"Mg": "4 Rh at 2.63 Å, 4 Ir at 2.63 Å and 6 Ge at 3.03 Å", "Rh": "4 Ge at 2.63 Å, 4 Mg at 2.63 Å and 6 Ir at 3.03 Å", "Ir": "4 Mg at 2.63 Å, 4 Ge at 2.63 Å and 6 Rh at 3.03 Å", "Ge": "4 Rh at 2.63 Å, 4 Ir at 2.63 Å and 6 Mg at 3.03 Å"}, "lowest_mixture_of_other_formulas": [{"formula": "MgRh2Ge", "space_group": "Fm-3m", "share_of_atoms": 0.435, "formation_energy_eV_per_atom": -0.639, "structure_is_from": "the Materials Project"}, {"formula": "Mg4Ir7Ge6", "space_group": "Im-3m", "share_of_atoms": 0.37, "formation_energy_eV_per_atom": -0.48, "structure_is_from": "Alexandria"}, {"formula": "MgIr3", "space_group": "Imm2", "share_of_atoms": 0.13, "formation_energy_eV_per_atom": -0.28, "structure_is_by_analogy": true}, {"formula": "Mg2Rh3Ge", "space_group": "P-3m1", "share_of_atoms": 0.065, "formation_energy_eV_per_atom": -0.659, "structure_is_from": "OQMD"}], "energy_above_that_mixture_meV_per_atom": 37}, "notes_on_the_results": {"notes": ["No lower state came from starting with parallel spins."]}, "run_times": {"relaxation_and_ground_state": ["The learned potential PET-MAD, first guess at the structure, which DFT may not use (4 atoms): 14 s on 4 vCPUs (AMD EPYC).", "Our DFT code, r²SCAN single point, 4 runs (4 atoms): from 5 s (8×8×8 k-mesh, light settings) to 7 s (8×8×8 k-mesh, spin-polarised, light settings) on 4 vCPUs (AMD EPYC), summing to 25 s.", "Our DFT code, r²SCAN relaxation, 2 runs (4 atoms): 8 s (9×9×9 k-mesh, 4 steps) and 16 s (16×16×16 k-mesh, 3 steps) on 4 vCPUs (AMD EPYC).", "Our DFT code, r²SCAN single point with band energies (4 atoms, 9×9×9 k-mesh, bands at 132 k-points): 7 s on 4 vCPUs (AMD EPYC).", "Our DFT code, r²SCAN single point with density of states (4 atoms, 14×14×14 k-mesh): 14 s on 4 vCPUs (AMD EPYC).", "Our DFT code, r²SCAN+SOC single point with density of states (4 atoms, 14×14×14 k-mesh): 9 s on 16 vCPUs (AMD EPYC).", "Together these used 8.0 vCPU-minutes."]}}